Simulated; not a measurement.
{"formula": "ZrAu2", "space_group": "I4/mmm", "property": "relaxed structure and ground state", "method": {"name": "r²SCAN+D3", "program": "dft", "in_general": "The crystal is relaxed with density functional theory in a plane-wave PAW code, using r²SCAN+D3, with spin. That is r²SCAN, a meta-GGA functional, with the D3(BJ) correction for dispersion forces. DFT starts from a learned potential's guess (PET-MAD or PET-OMat) where that lies near the starting structure, and from the starting structure too where the guess goes far. A few collinear magnetic orders are tried wherever a moment survives, and the relaxation keeps the starting symmetry unless such an order lowers it. All this is at 0 K, for perfectly ordered crystals, without zero-point energy, spin–orbit coupling or a Hubbard U. D3 adds an attraction between pairs of atoms, whose strength goes by their elements and their numbers of neighbours. It is used with Becke–Johnson damping and without its three-body term. D4 has one, but its pair terms differ too, since they depend on charges and have other fitted numbers. In the binding between layers, chains or molecules, that difference outweighed the triples in about half of 38 crystals that we compared. For some elements the pairs' strength can change abruptly with the number of neighbours, which put steps of up to 75 meV per atom in the energies of their measured crystals as we scaled the cells. Such steps turned up with Cr, Mn, Fe, Co, Ni, Ge, Mo, Tc, Ru, Pd, In, Sn, W, Re, Tl and Pb, though seldom with some of them."}, "values": {"volume_Å3_per_atom": 18.46, "density_g_per_cm3": 14.55, "formation_energy_eV_per_atom": -0.644, "band_gap_eV": 0.0, "magnetic_order": "antiferromagnetic", "net_spin_moment_μB_per_formula_unit": 0.0, "largest_atomic_spin_moment_μB": 0.21}, "structure": {"cell": {"a": 3.55, "c": 8.787}, "sites": [["Zr", "2a", 0, 0, 0], ["Au", "4e", 0, 0, 0.3316]], "relaxed_in": "r²SCAN+D3", "starting_structure": "a calculated one from the Materials Project", "before_relaxation": {"space_group": "I4/mmm", "cell": {"a": 3.57, "c": 8.831}, "sites": [["Zr", "2a", 0, 0, 0], ["Au", "4e", 0, 0, 0.3317]]}}, "notes_on_the_results": {"notes": ["Relaxed ZrAu₂: space group I4/mmm, 3 atoms in the primitive cell, 18.46 Å³ per atom, 14.55 g/cm³", "Neighbours: Zr has 10 Au at 2.91 Å and 4 Zr at 3.55 Å. Au has 5 Au (4 at 2.89 and 1 at 2.96 Å) and 5 Zr at 2.91 Å.", "Formation energy: −0.644 eV per atom, from ω-Zr (space group P6/mmm; r²SCAN+D3 puts this form 16 meV per atom lower than hcp Zr) and fcc Au (space group Fm-3m).", "Magnetism: undecided, since the lowest states are too close to rank with confidence. The results here are for one of them, which is antiferromagnetic, with no net moment. Spins are parallel out to 5.02 Å, and opposed in all of the Zr–Zr pairs at 5.06 Å and in none at 7.10 Å. The spins form alternating (001) layers, 4.4 Å apart. The moments within atomic spheres, whose radii are about 0.4 of each atom's shortest bond and so grow with it, are Zr ±0.21 μB. DFT often gives a metal weak moments that the real one lacks, so these may not be real.", "This is the lowest state found from six collinear starts. On the structure relaxed from parallel spins, rougher runs with fewer k-points give the states these energies in meV per Zr, by the share of Zr–Zr pairs that are opposed: this order (none at 5.02 Å and all at 5.06 Å), −4.1; parallel, 0; no moments, +9.7. With the full k-points, and relaxed only where that promised a gain, this state lies 1.4 meV per Zr below parallel spins. Relaxing this order promised next to no gain, so its structure is the one to which the parallel start relaxed.", "Band gap (r²SCAN+D3): none, so it is a metal. The density of states at the Fermi level, averaged over about 0.1 eV, is 0.33 per eV per atom."]}, "run_times": {"this_calculation": ["r²SCAN+D3 single point, 5 runs: from 4 s (3 atoms, 147 k-points, spin-polarised) to 14 s (6 atoms, 288 k-points, spin-polarised, light settings) on 4 vCPUs (AMD EPYC), summing to 35 s.", "r²SCAN+D3 single point, 2 runs (spin-polarised): 9 s (6 atoms, 2,000 k-points) and 16 s (12 atoms, 144 k-points, light settings) on 16 vCPUs (AMD EPYC).", "r²SCAN+D3 relaxation (3 atoms, 600 k-points, spin-polarised, 6 steps): 9 s on 4 vCPUs (AMD EPYC).", "r²SCAN+D3 relaxation (3 atoms, 4,000 k-points, spin-polarised, 5 steps): 19 s on 16 vCPUs (Intel Xeon).", "r²SCAN+D3 single point (6 atoms, 288 k-points, spin-polarised, light settings): 19 s on 4 vCPUs (AMD EPYC).", "r²SCAN+D3 single point with band energies (6 atoms, 2,000 k-points, bands at 205 k-points, spin-polarised): 15 s on 16 vCPUs (Intel Xeon).", "s-dftd3, D3 dispersion energies at several volumes (3 atoms): 2 s on 4 vCPUs (Intel Xeon).", "Together these used 20 vCPU-minutes."]}}